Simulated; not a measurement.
{"formula": "WCrRh6", "space_group": "P-6m2", "property": "orbital make-up of the electronic states", "method": {"name": "r²SCAN, with Löwdin's projections of the states", "program": "our DFT code", "known_error": "In our tests on 61 crystals, our DFT code and VASP agreed within 0.05 eV on a centre and 1 point on a share nine times in ten, but another choice of orbitals often changes a share by 10 to 60% of itself, and typically moves a centre by 0.1 eV, or by 0.3 for an early metal's d and 0.7 for a metal's p."}, "notes": ["Our DFT code projects the states on free atoms' orbitals, made orthogonal by Löwdin's method, and our own script averages over energy, so counts and shares are approximate.", "A shell's centre is the mean energy of the middle 80% of its filled states, over all its element's atoms, and its marks are the means around their 10% and 90% points. Its count includes its share of the bonds, so a formally empty shell has one too.", "Energies are from the Fermi level, and states are counted down to −12 eV, or −17 for W 5d and Cr 3d. A shell may have gaps between its marks, so its centre is a mean and needn't be a level. Weight in a distant band can pull a mark far out, and the centre too.", "Densities of states are of both spins, and are converged to about 5%, except beside narrow peaks and in dips. Those at the Fermi level are averaged over about 0.1 eV, so beside a steep edge they take in its tail.", "The rest of the states lies in shells that aren't named, such as most elements' outer s, or in no orbital, as between the atoms. Most metals' empty p shells aren't projected on, so their neighbours' counts and shares take in part of that weight.", "These states are calculated without spin–orbit coupling, which would split W 5d.", "The remaining notes are on the crystal's structure and ground state.", "r²SCAN puts the magnetic metals Cr, Fe and Co too low in energy beside many of their compounds, so one that has been made can seem unstable, most of all where that element is among its competing phases.", "r²SCAN can give a metal moments that are too large, or that the real one lacks, and can choose the wrong order."], "structure": {"cell": {"a": 5.438, "c": 4.315}, "sites": [["W", "1a", 0, 0, 0], ["Cr", "1d", "1/3", "2/3", 0.5], ["Rh", "3j", 0.4982, 0.5018, 0], ["Rh", "3k", 0.8327, 0.1673, 0.5]], "relaxed_in": "r²SCAN", "starting_structure": "a calculated one from the Open Quantum Materials Database"}, "values": {"filled_shells": {"W 5d": {"electrons_per_atom": 4.7, "centre_eV": -3.56, "lower_mark_eV": -5.8, "upper_mark_eV": -1.0}, "Cr 3d": {"electrons_per_atom": 4.9, "centre_eV": -2.32, "lower_mark_eV": -5.0, "upper_mark_eV": -0.5}, "Rh 4d": {"electrons_per_atom": 8.2, "centre_eV": -3.28, "lower_mark_eV": -5.6, "upper_mark_eV": -1.0}}, "states_at_the_fermi_level_per_eV_per_atom": 0.85, "mean_states_per_eV_per_atom_in_ranges_from_the_fermi_level": {"−1.5 to 0 eV": 0.99, "−0.3 to 0 eV": 0.78, "0 to 0.3 eV": 1.04, "0 to 1.5 eV": 0.88}, "shares_at_the_fermi_level_percent": {"Rh 4d": 72, "Cr 3d": 16, "W 5d": 5, "the rest": 6}, "states_at_the_fermi_level_per_eV_per_atom_of_its_element": {"W 5d": 0.36, "Cr 3d": 1.1, "Rh 4d": 0.82}}, "ground_state": {"method": "r²SCAN", "program": "our DFT code", "energy_above_hull_meV_per_atom": 9, "magnetic_order": "antiferromagnetic"}, "notes_on_the_results": {"notes": ["Within 1.5 eV of the Fermi level the density of states, per eV and atom and averaged over about 0.1 eV, is highest (1.54) at −1.20 eV. Within 1.5 eV of the Fermi level it is lowest (0.59) at +0.95 eV."]}, "run_times": {"this_property": ["Our DFT code, r²SCAN single point with density of states (16 atoms, 256 k-points, 1,568-point k-mesh for the density of states, spin-polarised): 66 s on 16 vCPUs (AMD EPYC)."]}}